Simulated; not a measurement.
{"formula": "Pb3O4", "space_group": "P4_2/mbc", "property": "the gap in a hybrid made for molecules, with unscreened exchange at long range", "method": {"name": "a long-range corrected hybrid, starting from the crystal as relaxed in r²SCAN", "program": "dft", "settings": {"hybrid": "CAM-B3LYP"}, "run_in": "CAM-B3LYP", "as_run": ["The DFT code calculated the crystal as relaxed in r²SCAN, with no atom moved, in CAM-B3LYP, which has 19% exact exchange at short range and 65% at long range, with parameters fitted to molecules."], "in_general": "CAM-B3LYP (Yanai et al., 2004) and LC-ωPBE (Vydrov and Scuseria, 2006) lack a crystal's screening. Spin–orbit coupling and zero-point motion are left out. Allowing for those, in our tests CAM-B3LYP's gaps were 1 to 3 eV too wide in semiconductors and main-group oxides, and LC-ωPBE's 4 to 5, reaching 5 and 7 with partly filled d shells. CAM-B3LYP was within about 1 eV in alkali halides and alkaline-earth fluorides. The DFT code gives the levels and the moments. Our own scripts find the band edges, taking levels between the k-mesh's points from a like hybrid of shorter range.", "caveats": ["Spin–orbit coupling, which is left out, may narrow this gap. In our tests on 186 insulators with lead, pooled over methods from PBE and r²SCAN to hybrids and G₀W₀, it took 0.3 eV off the gap in the median, and up to 1.4."]}, "notes": ["The DFT code calculated the crystal as relaxed in r²SCAN, with no atom moved, in CAM-B3LYP, which has 19% exact exchange at short range and 65% at long range, with parameters fitted to molecules."], "values": {"band_gap_by_CAM-B3LYP_in_eV": 4.75}, "structure": {"cell": {"a": 8.902, "c": 6.631}, "sites": [["Pb", "4d", 0, 0.5, 0.25], ["Pb", "8h", 0.1453, 0.1641, 0], ["O", "8g", 0.3289, 0.8289, 0.25], ["O", "8h", 0.0945, 0.6342, 0]], "relaxed_in": "r²SCAN", "starting_structure": "a measured one from the Crystallography Open Database"}, "notes_on_the_results": {"notes": ["Band gap (CAM-B3LYP): 4.75 eV, indirect, from M to Γ. The least direct gap is 4.82 eV, at Γ. Spin–orbit coupling, which is left out, may narrow this gap. In our tests on 186 insulators with lead, pooled over methods from PBE and r²SCAN to hybrids and G₀W₀, it took 0.3 eV off the gap in the median, and up to 1.4. r²SCAN's own gap is 1.52 eV, and its least direct gap is 1.60 eV."]}, "run_times": {"this_calculation": ["CAM-B3LYP single point (28 atoms, 16 k-points): 67 s on 16 vCPUs (AMD EPYC)."]}}